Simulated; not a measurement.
{"formula": "CaMgZn", "space_group": "P4/nmm", "property": "electric field gradients and quadrupole couplings", "method": {"name": "r²SCAN", "program": "dft", "known_error": "In our tests on 74 crystals, 83 quadrupole couplings of various elements lay typically 10% from the measured ones, and within 25% four times in five, though small ones can be far off."}, "notes": ["The gradients are for atoms at rest. Vzz is the tensor's principal value of largest size. A coupling is the size of eQVzz/h, for the isotope's tabulated quadrupole moment Q (Stone, IAEA, INDC(NDS)-0833, 2021)."], "caution": "Some of these results are doubtful; see the notes after them.", "values": {"sites": {"Ca": {"Vzz_1e21_V_per_m2": 0.51, "asymmetry": 0.0, "isotope": "43Ca", "quadrupole_coupling_size_MHz": 0.504, "highest_NQR_line_MHz": 0.108}, "Mg": {"Vzz_1e21_V_per_m2": -0.14, "asymmetry": 0.0, "isotope": "25Mg", "quadrupole_coupling_size_MHz": 0.665, "highest_NQR_line_MHz": 0.199}, "Zn": {"Vzz_1e21_V_per_m2": -0.49, "asymmetry": 0.0, "Vzz_axis": "along c", "isotope": "67Zn", "quadrupole_coupling_size_MHz": 1.46, "highest_NQR_line_MHz": 0.438}}}, "structure": {"origin_choice": 2, "cell": {"a": 4.379, "c": 7.761}, "sites": [["Ca", "2c", 0.25, 0.25, 0.35], ["Mg", "2a", 0.75, 0.25, 0], ["Zn", "2c", 0.25, 0.25, 0.7656]], "relaxed_in": "r²SCAN", "starting_structure": "a calculated one from the Alexandria database"}, "ground_state": {"method": "r²SCAN", "program": "dft", "energy_above_hull_meV_per_atom": 27, "magnetic_order": "none"}, "notes_on_the_results": {"notes": ["At Ca and Mg, a coarser mesh of k-points may change the gradient by up to a quarter, or by 0.04 × 10²¹ V/m² where it is small.", "The remaining notes are on the crystal's structure and ground state.", "Another structure of this formula, one from Alexandria in space group Pnma, lies 10 meV per atom below the crystal."]}, "run_times": {"this_property": ["r²SCAN single point with electric field gradients (6 atoms, 2,700 k-points): 13 s on 16 vCPUs (Intel Xeon).", "r²SCAN single point with electric field gradients (6 atoms, 1,280 k-points): 22 s on 4 vCPUs (Intel Xeon).", "Together these used 4.9 vCPU-minutes."]}}